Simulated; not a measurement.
{"formula": "Ti3Ni3GeSi2", "space_group": "P-62m", "property": "relaxed structure and formation energy", "method": {"name": "r²SCAN", "program": "dft", "known_error": "On alloys and other crystals with few anions or none in our tests, it missed measured formation enthalpies by 0.05 eV per atom and volumes by 1.5% on average. Its competing phases and elements may have used any of our builds. Put on one zero, their energies agreed within 0.13 meV per atom in nine of ten, but about one magnetic run in fifty ended in another state."}, "notes": ["A learned potential took the relaxation's first steps, and DFT finished it. No distortion of lower symmetry was looked for, except any that an order of spins or orbitals brings, so the crystal may be unstable against one.", "The hull is built from a list of measured and predicted phases of these elements, in the same method. Most of those were relaxed by a learned potential and then loosely by DFT, which in a few left the potential's cell as it was.", "In our tests the cohesive energies of 22 transition metals missed by 0.4 eV per atom on average, and a compound carries its elements' errors in proportion.", "The states at the Fermi level are averaged over about 0.1 eV.", "Our list of phases has no other structure of this formula, so none was compared."], "structure": {"cell": {"a": 6.093, "c": 3.705}, "sites": [["Ti", "3f", 0.4296, 0, 0], ["Ni", "3g", 0.7448, 0, 0.5], ["Ge", "1a", 0, 0, 0], ["Si", "2d", "1/3", "2/3", 0.5]], "relaxed_in": "r²SCAN", "before_relaxation": {"source": "a calculated one from the Open Quantum Materials Database", "space_group": "P-62m", "cell": {"a": 6.153, "c": 3.69}, "sites": [["Ti", "3f", 0.4273, 0, 0], ["Ni", "3g", 0.7439, 0, 0.5], ["Ge", "1a", 0, 0, 0], ["Si", "2d", "1/3", "2/3", 0.5]]}}, "values": {"formation_energy_eV_per_atom": -0.766, "energy_above_hull_meV_per_atom": 62, "cohesive_energy_eV_per_atom": 5.35, "band_gap_eV": 0.0, "states_at_fermi_level_per_eV_per_atom": 0.59, "unenhanced_sommerfeld_coefficient_mJ_per_K2_per_mol_of_atoms": 1.4, "density_g_per_cm3": 6.25, "volume_Å3_per_atom": 13.23, "magnetic_order": "none", "dimensions_of_bonding": 3, "is_polar": false, "nearest_neighbours_Å": {"Ni–Si": 2.31, "Ni–Ge": 2.42, "Ti–Si": 2.59}, "neighbours": {"Ti": "4 Si at 2.59 Å, 1 Ge at 2.62 Å, 6 Ni (2 at 2.67 and 4 at 2.94 Å) and 4 Ti at 3.14 Å", "Ni": "2 Si at 2.31 Å, 2 Ge at 2.42 Å, 6 Ti (2 at 2.67 and 4 at 2.94 Å) and 2 Ni at 2.69 Å", "Ge": "6 Ni at 2.42 Å and 3 Ti at 2.62 Å", "Si": "3 Ni at 2.31 Å and 6 Ti at 2.59 Å"}, "shortest_distances_of_other_pairs_Å": {"Si–Si": 3.52, "Ge–Ge": 3.7, "Ge–Si": 3.98}, "lowest_mixture_of_other_formulas": [{"formula": "TiNiSi", "space_group": "Pnma", "share_of_atoms": 0.667, "formation_energy_eV_per_atom": -0.867, "structure_is_from": "the Materials Project"}, {"formula": "TiNiGe", "space_group": "F-43m", "share_of_atoms": 0.333, "formation_energy_eV_per_atom": -0.749, "structure_is_by_analogy": true}], "energy_above_that_mixture_meV_per_atom": 62}, "notes_on_the_results": {"notes": ["The formation energy is relative to ω-Ti (lower in r²SCAN than its usual form), ferromagnetic fcc Ni, diamond Ge and diamond Si.", "No lower state came from starting with parallel or opposed spins."]}, "run_times": {"relaxation_and_ground_state": ["The learned potential PET-OMat, first guess at the structure, which DFT may not use (9 atoms): 10 s on 4 vCPUs (AMD EPYC).", "r²SCAN single point, 8 runs: from 10 s (9 atoms, 360 k-points, light settings) to 58 s (9 atoms, 360 k-points, spin-polarised, light settings) on 4 vCPUs (AMD EPYC), summing to 3.7 min.", "r²SCAN single point, 3 runs (18 atoms, 180 k-points, spin-polarised, light settings): 18 to 27 s each on 16 vCPUs (AMD EPYC), summing to 69 s.", "r²SCAN relaxation (9 atoms, 360 k-points, 6 steps): 27 s on 4 vCPUs (AMD EPYC).", "r²SCAN single point with band energies (9 atoms, 539 k-points, bands at 180 k-points): 13 s on 16 vCPUs (AMD EPYC).", "Together these used 39 vCPU-minutes."]}}